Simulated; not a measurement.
{"formula": "Sr2Cu3Si", "space_group": "Pmm2", "property": "relaxed structure and formation energy", "method": {"name": "r²SCAN", "program": "dft", "known_error": "On alloys and other crystals with few anions or none in our tests, it missed measured formation enthalpies by 0.05 eV per atom and volumes by 1.5% on average. Its competing phases and elements may have used any of our builds. Put on one zero, their energies agreed within 0.13 meV per atom in nine of ten, but about one magnetic run in fifty ended in another state."}, "notes": ["A learned potential took the relaxation's first steps, and DFT finished it. No distortion of lower symmetry was looked for, except any that an order of spins or orbitals brings, so the crystal may be unstable against one.", "The hull is built from a list of measured and predicted phases of these elements, in the same method. Most of those were relaxed by a learned potential and then loosely by DFT, which in a few left the potential's cell as it was.", "In our tests the cohesive energies of 22 transition metals missed by 0.4 eV per atom on average, and a compound carries its elements' errors in proportion.", "The states at the Fermi level are averaged over about 0.1 eV.", "A label such as Sr1 counts that element's sites, in the structure's order.", "The formation energy is relative to fcc Sr (ferromagnetic in r²SCAN, unlike the real metal; the moments lower that metal by about 8 meV per Sr atom), fcc Cu and diamond Si."], "structure": {"cell": {"a": 4.226, "b": 4.521, "c": 7.076}, "sites": [["Sr", "1a", 0, 0, 0], ["Sr", "1c", 0.5, 0, 0.4952], ["Cu", "1b", 0, 0.5, 0.3146], ["Cu", "1b", 0, 0.5, 0.6629], ["Cu", "1d", 0.5, 0.5, 0.8403], ["Si", "1d", 0.5, 0.5, 0.1723]], "relaxed_in": "r²SCAN", "before_relaxation": {"source": "a calculated one from the Alexandria database", "space_group": "Pmm2", "cell": {"a": 4.229, "b": 4.5, "c": 7.228}, "sites": [["Sr", "1a", 0, 0, 0], ["Sr", "1c", 0.5, 0, 0.4959], ["Cu", "1b", 0, 0.5, 0.3191], ["Cu", "1b", 0, 0.5, 0.6639], ["Cu", "1d", 0.5, 0.5, 0.8446], ["Si", "1d", 0.5, 0.5, 0.1719]]}}, "values": {"formation_energy_eV_per_atom": -0.17, "energy_above_hull_meV_per_atom": 79, "cohesive_energy_eV_per_atom": 3.49, "band_gap_eV": 0.0, "states_at_fermi_level_per_eV_per_atom": 0.59, "unenhanced_sommerfeld_coefficient_mJ_per_K2_per_mol_of_atoms": 1.39, "density_g_per_cm3": 4.84, "volume_Å3_per_atom": 22.53, "magnetic_order": "none", "dimensions_of_bonding": 3, "is_polar": true, "nearest_neighbours_Å": {"Cu–Si": 2.34, "Cu–Cu": 2.46, "Sr–Cu": 3.17, "Sr–Si": 3.21}, "neighbours": {"Sr1": "8 Cu (2 at 3.17 and 6 at 3.29 Å) and 4 Si at 3.33 Å", "Sr2": "2 Si at 3.21 Å and 10 Cu (4 at 3.31, 2 at 3.33 and 4 at 3.35 Å)", "Cu1": "2 Si at 2.34 Å, 1 Cu at 2.46 Å and 6 Sr (2 at 3.17 and 4 at 3.35 Å)", "Cu2": "3 Cu at 2.46 Å and 6 Sr (2 at 3.29 and 4 at 3.31 Å)", "Cu3": "1 Si at 2.35 Å, 2 Cu at 2.46 Å and 6 Sr (4 at 3.29 and 2 at 3.33 Å)", "Si": "3 Cu (2 at 2.34 and 1 at 2.35 Å) and 6 Sr (2 at 3.21 and 4 at 3.33 Å)"}, "lowest_mixture_of_other_formulas": [{"formula": "SrCu3", "space_group": "R-3m", "share_of_atoms": 0.444, "formation_energy_eV_per_atom": -0.062, "structure_is_from": "OQMD"}, {"formula": "Sr2Cu3Si2", "space_group": "R-3m", "share_of_atoms": 0.389, "formation_energy_eV_per_atom": -0.369, "structure_is_from": "our own calculations"}, {"formula": "Sr2Si", "space_group": "Pnma", "share_of_atoms": 0.167, "formation_energy_eV_per_atom": -0.463, "structure_is_from": "the Materials Project"}], "energy_above_that_mixture_meV_per_atom": 79}, "notes_on_the_results": {"notes": ["Another structure of this formula, one built by analogy with a form of Mg₂Cu₃Si, in space group P6_3/mmc, lies 52 meV per atom above the crystal.", "No lower state came from starting with parallel spins."]}, "run_times": {"relaxation_and_ground_state": ["The learned potential PET-MAD, first guess at the structure, which DFT may not use (6 atoms): 17 s on 4 vCPUs (AMD EPYC).", "r²SCAN single point, 5 runs (6 atoms): from 11 s (240 k-points, light settings) to 23 s (640 k-points) on 4 vCPUs (AMD EPYC), summing to 83 s.", "r²SCAN relaxation (6 atoms, 280 k-points, 5 steps): 29 s on 4 vCPUs (AMD EPYC).", "r²SCAN relaxation (6 atoms, 640 k-points, 4 steps): 12 s on 16 vCPUs (AMD EPYC).", "r²SCAN single point with band energies (6 atoms, 336 k-points, bands at 290 k-points): 10 s on 16 vCPUs (AMD EPYC).", "Together these used 14 vCPU-minutes."]}}